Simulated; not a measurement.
{"material": "amorphous Ta₀.₈Ca₀.₂O₁.₆N₀.₄ on GaN", "family": "amorphous insulators on GaN and silicon carbide", "design": {"channel": "GaN", "host": "Ta", "guest": "Ca", "share": 0.2, "nitrogen": 0.2}, "what": "one cell of amorphous Ta₀.₈Ca₀.₂O₁.₆N₀.₄", "formula": "Ca7Ta28N14O56", "method": "Quenched from the melt with the learned potential PET-MAD, which also gave the vibrations, and relaxed with its cell in r²SCAN (our DFT code). The gap with vibrations is from one snapshot, so its difference from the gap at rest is noisy. A gap is at Γ. It passes over one filled level for every 20 anions, and up to as many empty ones that are spread over fewer than ten atoms. The optical permittivity is from r²SCAN in VASP.", "check_against_measurements": {"summary": "Barriers for holes were compared with 18 photoemission values from three groups, mostly of simple oxides on GaN. A change of insulator within one group's values was 0.63 eV off, against 1.03 eV for predicting no change, but among the metal oxides alone it was hardly better than predicting no change. Barriers for electrons failed the same check (1.6 eV off, no better than no change), and oxynitrides, the interface's own dipole and the other properties are unchecked.", "properties": {"barrier for holes": {"bar": "missed, with an error in a change of 0.63 eV, where 0.5 was allowed and predicting no change gives 1.03", "least_change_taken_as_resolved": "0.65 eV"}}, "failed": {"barrier for electrons": "an error in a change of 1.63 eV, against a bar of 0.50 and 1.60 for predicting no change"}}, "known_limit": "Against 12 measured cases on GaN and SiC, ten of this method's conduction edges were within about 0.8 eV, as often high as low. MgO's was about 3 eV too low, and that of an oxide of Al and Ti 1.5 eV too high. So a change in the barrier for electrons between insulators was no better than predicting none.", "caveats": ["By our own rule, a cell is partly crystallised if its cations' strongest Bragg peak is over half a perfect crystal's. Glassy ones have 0.15 to 0.4 of it, and some lie between.", "The hybrid's gaps of these glasses can miss those of real films by about 2 eV either way. Silica's is 9.9 eV against a measured 8.9 (Afanas'ev and Stesmans, 2000), and MgO's barriers on GaN are 2.3 eV for holes and 0.1 for electrons, against a measured 1.2 and 2.8 (Supardan and colleagues, 2019)."], "quench_ps": 14.1, "partly_crystallised": false, "density_g_cm3": 7.234, "optical_permittivity_zz": 4.633, "gap_ev": {"r2scan": 3.367, "hse06": 4.241, "dielectric_dependent_pbe0": 4.718, "dielectric_dependent_pbe0_with_vibrations": 4.44}, "cations": {"Ca": {"anions_around": 6.714, "median_bond_angstrom": 2.394}, "Ta": {"anions_around": 5.5, "median_bond_angstrom": 1.981}}, "largest_force_left_ev_angstrom": 0.062, "structure_from_learned_potential": {"lattice_angstrom": [[11.557, 0.0, 0.0], [0.0, 11.557, 0.0], [0.0, 0.0, 11.557]], "sites_fractional": [["O", 0.0464, 0.2788, 0.0846], ["Ca", 0.5753, 0.9564, 0.5863], ["Ta", 0.1805, 0.8875, 0.2611], ["O", 0.1717, 0.0677, 0.9992], ["Ta", 0.4492, 0.9203, 0.848], ["Ta", 0.9975, 0.4428, 0.5906], ["N", 0.7339, 0.1638, 0.9869], ["O", 0.1581, 0.5027, 0.0646], ["O", 0.9076, 0.828, 0.0202], ["N", 0.6116, 0.5253, 0.2364], ["O", 0.7566, 0.7676, 0.3207], ["O", 0.9645, 0.1736, 0.8715], ["O", 0.4598, 0.0789, 0.7926], ["Ta", 0.2362, 0.8969, 0.5652], ["O", 0.2096, 0.2558, 0.5095], ["Ta", 0.245, 0.7505, 0.791], ["Ca", 0.1622, 0.6308, 0.4536], ["Ta", 0.902, 0.2372, 0.7187], ["Ca", 0.2755, 0.1409, 0.3742], ["Ta", 0.4531, 0.8572, 0.351], ["O", 0.3381, 0.3818, 0.9096], ["O", 0.9239, 0.6467, 0.1667], ["O", 0.7085, 0.6984, 0.8174], ["N", 0.3403, 0.9295, 0.263], ["N", 0.0509, 0.3001, 0.6896], ["Ta", 0.652, 0.0251, 0.0545], ["Ta", 0.9213, 0.9439, 0.6], ["O", 0.2395, 0.6088, 0.2561], ["O", 0.2772, 0.2122, 0.1845], ["Ta", 0.1398, 0.1487, 0.1271], ["N", 0.8755, 0.0876, 0.6645], ["O", 0.5614, 0.4786, 0.5029], ["O", 0.9845, 0.2206, 0.3256], ["O", 0.261, 0.2005, 0.7748], ["O", 0.6639, 0.5309, 0.7044], ["Ta", 0.4098, 0.225, 0.8621], ["O", 0.3625, 0.7911, 0.9044], ["Ta", 0.2181, 0.3108, 0.6518], ["Ta", 0.8459, 0.2734, 0.397], ["O", 0.4584, 0.1953, 0.3284], ["O", 0.836, 0.4147, 0.3064], ["O", 0.1511, 0.8033, 0.1344], ["N", 0.6838, 0.5011, 0.9552], ["Ta", 0.838, 0.7814, 0.1705], ["Ta", 0.4501, 0.2455, 0.1633], ["O", 0.1723, 0.4723, 0.6191], ["O", 0.938, 0.0894, 0.1245], ["O", 0.2126, 0.7302, 0.6299], ["O", 0.5637, 0.2962, 0.8347], ["Ta", 0.6023, 0.5802, 0.0821], ["O", 0.9013, 0.8615, 0.7544], ["O", 0.5974, 0.1413, 0.5379], ["O", 0.2989, 0.0342, 0.5279], ["O", 0.5707, 0.3402, 0.0831], ["O", 0.5176, 0.9517, 0.9964], ["Ta", 0.3858, 0.5617, 0.2554], ["O", 0.9401, 0.886, 0.2533], ["Ta", 0.8994, 0.2043, 0.016], ["Ta", 0.295, 0.5139, 0.987], ["O", 0.9351, 0.7651, 0.522], ["O", 0.7283, 0.9345, 0.9173], ["O", 0.5846, 0.126, 0.1762], ["Ta", 0.6749, 0.3262, 0.9603], ["O", 0.9696, 0.0039, 0.4518], ["N", 0.8655, 0.3204, 0.5603], ["N", 0.1184, 0.0442, 0.26], ["O", 0.3452, 0.5427, 0.4335], ["O", 0.169, 0.8297, 0.4197], ["O", 0.2299, 0.6026, 0.8678], ["O", 0.12, 0.8164, 0.8558], ["Ca", 0.0603, 0.6915, 0.0088], ["Ta", 0.7879, 0.5374, 0.8169], ["Ta", 0.8213, 0.8111, 0.8811], ["O", 0.735, 0.935, 0.1512], ["O", 0.0922, 0.9471, 0.6337], ["N", 0.4156, 0.1786, 0.012], ["O", 0.6917, 0.7152, 0.0866], ["O", 0.4709, 0.7055, 0.2929], ["N", 0.428, 0.582, 0.0745], ["N", 0.7849, 0.1169, 0.3463], ["O", 0.5714, 0.9679, 0.3797], ["O", 0.3902, 0.3624, 0.6479], ["O", 0.7721, 0.5782, 0.465], ["Ta", 0.5796, 0.6872, 0.6971], ["Ca", 0.1312, 0.0302, 0.8158], ["Ca", 0.6329, 0.3238, 0.629], ["Ta", 0.7846, 0.7441, 0.4752], ["N", 0.5516, 0.8454, 0.752], ["O", 0.3982, 0.835, 0.5001], ["O", 0.6267, 0.7324, 0.5505], ["O", 0.8914, 0.6377, 0.897], ["N", 0.6675, 0.3072, 0.3988], ["O", 0.7909, 0.3484, 0.8018], ["Ta", 0.9375, 0.0475, 0.2992], ["Ca", 0.9859, 0.4528, 0.1759], ["N", 0.4286, 0.6223, 0.6849], ["O", 0.3928, 0.3983, 0.2205], ["Ta", 0.6137, 0.143, 0.3776], ["O", 0.3032, 0.9106, 0.733], ["Ta", 0.6855, 0.4723, 0.3708], ["Ta", 0.4183, 0.5048, 0.5717], ["O", 0.0182, 0.4987, 0.4445], ["O", 0.9106, 0.5314, 0.6935], ["O", 0.7651, 0.902, 0.5457], ["O", 0.8385, 0.3553, 0.0398]]}, "structure_after_r2scan": {"lattice_angstrom": [[10.575, 0.061, 0.39], [0.061, 11.928, -0.74], [0.39, -0.74, 11.779]], "sites_fractional": [["O", 0.048, 0.2787, 0.1251], ["Ca", 0.5338, 0.9874, 0.6053], ["Ta", 0.1995, 0.8604, 0.2539], ["O", 0.1074, 0.0932, 0.0037], ["Ta", 0.4773, 0.9344, 0.8788], ["Ta", 0.0217, 0.4301, 0.5826], ["N", 0.7611, 0.1732, 0.9692], ["O", 0.1386, 0.4924, 0.0355], ["O", 0.8873, 0.7917, 0.0342], ["N", 0.5821, 0.5159, 0.2553], ["O", 0.6567, 0.7838, 0.3185], ["O", 0.9995, 0.1826, 0.8431], ["O", 0.4645, 0.0701, 0.81], ["Ta", 0.2424, 0.8875, 0.5607], ["O", 0.2335, 0.2481, 0.5189], ["Ta", 0.247, 0.756, 0.7806], ["Ca", 0.1093, 0.6464, 0.4534], ["Ta", 0.9172, 0.2439, 0.7121], ["Ca", 0.2955, 0.1084, 0.3844], ["Ta", 0.4822, 0.8474, 0.343], ["O", 0.3294, 0.3822, 0.8587], ["O", 0.8883, 0.6349, 0.1711], ["O", 0.7328, 0.709, 0.8264], ["N", 0.3604, 0.9245, 0.2617], ["N", 0.0742, 0.332, 0.7069], ["Ta", 0.7243, 0.0438, 0.0624], ["Ta", 0.9035, 0.957, 0.5953], ["O", 0.179, 0.5704, 0.2636], ["O", 0.2793, 0.1653, 0.2037], ["Ta", 0.1146, 0.1357, 0.1641], ["N", 0.8514, 0.098, 0.6691], ["O", 0.5515, 0.5146, 0.5044], ["O", 0.0089, 0.1865, 0.312], ["O", 0.2802, 0.1899, 0.7523], ["O", 0.6499, 0.5395, 0.7257], ["Ta", 0.4144, 0.228, 0.863], ["O", 0.3393, 0.8395, 0.9072], ["Ta", 0.2519, 0.3109, 0.6612], ["Ta", 0.8601, 0.2707, 0.3928], ["O", 0.4619, 0.2118, 0.3335], ["O", 0.8343, 0.3891, 0.2944], ["O", 0.1908, 0.7539, 0.1335], ["N", 0.703, 0.5021, 0.9581], ["Ta", 0.7914, 0.7631, 0.166], ["Ta", 0.4475, 0.2459, 0.166], ["O", 0.2052, 0.4801, 0.6137], ["O", 0.8933, 0.1049, 0.124], ["O", 0.1942, 0.7308, 0.6259], ["O", 0.5766, 0.2898, 0.8368], ["Ta", 0.5878, 0.5458, 0.0968], ["O", 0.8822, 0.858, 0.7187], ["O", 0.5666, 0.1696, 0.5697], ["O", 0.3134, 0.0221, 0.5417], ["O", 0.5863, 0.3536, 0.0804], ["O", 0.5781, 0.9594, 0.0027], ["Ta", 0.3488, 0.5514, 0.2673], ["O", 0.882, 0.8365, 0.3053], ["Ta", 0.9441, 0.2056, 0.002], ["Ta", 0.2882, 0.5125, 0.961], ["O", 0.9374, 0.7675, 0.5019], ["O", 0.8194, 0.9468, 0.9329], ["O", 0.5981, 0.1449, 0.1502], ["Ta", 0.7061, 0.3267, 0.9524], ["O", 0.9581, 0.9986, 0.4432], ["N", 0.9062, 0.2965, 0.5535], ["N", 0.0865, 0.9858, 0.2251], ["O", 0.3274, 0.5628, 0.4338], ["O", 0.1756, 0.8235, 0.4119], ["O", 0.2377, 0.6298, 0.8793], ["O", 0.0794, 0.8119, 0.8484], ["Ca", 0.0516, 0.6706, 0.0228], ["Ta", 0.794, 0.5458, 0.8197], ["Ta", 0.8867, 0.8079, 0.8606], ["O", 0.7643, 0.9455, 0.1816], ["O", 0.0851, 0.9575, 0.6286], ["N", 0.387, 0.2126, 0.014], ["O", 0.6404, 0.6992, 0.1055], ["O", 0.4096, 0.7033, 0.28], ["N", 0.4092, 0.5489, 0.0765], ["N", 0.7791, 0.1243, 0.3598], ["O", 0.5472, 0.0008, 0.3973], ["O", 0.4161, 0.3926, 0.6394], ["O", 0.7864, 0.5985, 0.4022], ["Ta", 0.595, 0.698, 0.7056], ["Ca", 0.1497, 0.0403, 0.8098], ["Ca", 0.6277, 0.3506, 0.6403], ["Ta", 0.7825, 0.7623, 0.4436], ["N", 0.5746, 0.8565, 0.7601], ["O", 0.422, 0.827, 0.4918], ["O", 0.6614, 0.7165, 0.564], ["O", 0.9322, 0.6332, 0.8692], ["N", 0.675, 0.3208, 0.4357], ["O", 0.7987, 0.3579, 0.7866], ["Ta", 0.9051, 0.0026, 0.2956], ["Ca", 0.0041, 0.4647, 0.2004], ["N", 0.4136, 0.6565, 0.6977], ["O", 0.3715, 0.3866, 0.228], ["Ta", 0.6002, 0.1629, 0.413], ["O", 0.301, 0.9001, 0.7206], ["Ta", 0.6786, 0.4747, 0.3729], ["Ta", 0.3845, 0.5328, 0.5788], ["O", 0.032, 0.4628, 0.4338], ["O", 0.9048, 0.5267, 0.6662], ["O", 0.7408, 0.91, 0.5308], ["O", 0.8802, 0.3567, 0.0053]]}, "run_times": ["r²SCAN and HSE06 on the channel's crystal in our DFT code (4 atoms): 11 s on 16 vCPUs (Intel Xeon).", "melt, quench and vibrations of the glass with PET-MAD, 6 runs (105 atoms): 1,223 to 2,577 s each on 4 vCPUs (AMD EPYC, Intel Xeon).", "r²SCAN relaxation of the glass in our DFT code, 6 runs (105 atoms): 438 to 1,226 s each on 16 vCPUs (Intel Xeon).", "levels of the glass in our DFT code, once with HSE06 and twice with dielectric-dependent PBE0, 6 runs (105 atoms): 366 to 1,167 s each on 16 vCPUs (Intel Xeon).", "melt and quench of the insulator on the channel with PET-MAD, 10 runs (281 atoms): 784 to 1,726 s each on 16 vCPUs (AMD EPYC, Intel Xeon).", "r²SCAN relaxation of the stack in our DFT code, 10 runs (371 atoms): 532 to 1,180 s each on 16 vCPUs (Intel Xeon)."]}